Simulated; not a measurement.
{"formula": "K2ZnCr4O14·2H2O", "space_group": "P-1", "property": "relaxed structure and formation energy", "method": {"name": "r²SCAN", "program": "dft", "known_error": "On oxides and halides in our tests, it missed measured formation enthalpies by 0.07 eV per atom and volumes by 1% on average. Its competing phases and elements may have used any of our builds. Put on one zero, their energies agreed within 0.13 meV per atom in nine of ten, but about one magnetic run in fifty ended in another state."}, "notes": ["The hull is built from a list of measured and predicted phases of these elements, in the same method. Most of those were relaxed by a learned potential and then loosely by DFT, which in a few left the potential's cell as it was.", "In our tests the cohesive energies of 22 transition metals missed by 0.4 eV per atom on average, and a compound carries its elements' errors in proportion.", "A label such as Cr1 counts that element's sites, in the structure's order.", "Our list of phases has no other structure of this formula, so none was compared.", "In a chromate or an alkali metal's vanadate, the gap in r²SCAN can be too wide, as four were by 15 to 23% in our tests."], "structure": {"cell": {"a": 6.731, "b": 7.709, "c": 7.868, "alpha": 88.41, "beta": 80.95, "gamma": 64.11}, "sites": [["K", "2i", 0.2953, 0.2568, 0.3266], ["Zn", "1a", 0, 0, 0], ["Cr", "2i", 0.2552, 0.7972, 0.3388], ["Cr", "2i", 0.2776, 0.4964, 0.8408], ["O", "2i", 0.0291, 0.788, 0.4264], ["O", "2i", 0.151, 0.478, 0.6924], ["O", "2i", 0.166, 0.7132, 0.9259], ["O", "2i", 0.2045, 0.9516, 0.1863], ["O", "2i", 0.2426, 0.0475, 0.8323], ["O", "2i", 0.2815, 0.3407, 0.9831], ["O", "2i", 0.37, 0.8565, 0.4748], ["O", "2i", 0.4418, 0.5628, 0.2516], ["H", "2i", 0.1813, 0.0995, 0.7276], ["H", "2i", 0.2595, 0.1525, 0.8872]], "relaxed_in": "r²SCAN", "before_relaxation": {"source": "a measured one from the Crystallography Open Database", "space_group": "P-1", "cell": {"a": 6.794, "b": 7.735, "c": 7.834, "alpha": 88.97, "beta": 80.9, "gamma": 64.57}, "sites": [["K", "2i", 0.2918, 0.2668, 0.3245], ["Zn", "1a", 0, 0, 0], ["Cr", "2i", 0.2603, 0.7942, 0.3448], ["Cr", "2i", 0.2753, 0.4966, 0.8331], ["O", "2i", 0.0394, 0.7823, 0.4382], ["O", "2i", 0.1536, 0.4613, 0.6869], ["O", "2i", 0.1546, 0.7153, 0.9114], ["O", "2i", 0.2081, 0.9404, 0.186], ["O", "2i", 0.2467, 0.0393, 0.8331], ["O", "2i", 0.2869, 0.3456, 0.981], ["O", "2i", 0.3707, 0.8671, 0.4762], ["O", "2i", 0.4473, 0.5559, 0.2641], ["H", "2i", 0.169, 0.09, 0.756], ["H", "2i", 0.258, 0.134, 0.882]]}}, "values": {"formation_energy_eV_per_atom": -1.709, "energy_above_hull_meV_per_atom": 0, "cohesive_energy_eV_per_atom": 4.37, "band_gap_eV": 2.89, "gap_is_direct": false, "least_direct_gap_eV": 2.92, "density_g_per_cm3": 2.8, "volume_Å3_per_atom": 13.42, "magnetic_order": "none", "dimensions_of_bonding": 3, "is_polar": false, "nearest_neighbours_Å": {"O–H": 0.98, "Cr–O": 1.59, "Zn–O": 2.05, "K–O": 2.76}, "neighbours": {"K": "9 O at 2.76 to 3.18 Å [1 more O at 3.73 Å]", "Zn": "6 O (2 at 2.05, 2 at 2.08 and 2 at 2.09 Å) [ZnO₆ octahedron, angles 87 to 93°]", "Cr1 and Cr2": "4 O at 1.59 to 1.77 Å [CrO₄ tetrahedron, uneven bonds]", "O1 and O6": "1 Cr at 1.60 to 1.61 Å and 1 K at 2.77 to 2.82 Å", "O2 and O7": "1 Cr at 1.59 to 1.60 Å and 2 K (1 at 2.76 to 2.83 and 1 at 3.12 to 3.18 Å)", "O3": "1 Cr at 1.62 Å and 1 Zn at 2.05 Å (Cr–O–Zn 171°)", "O4": "1 Cr at 1.63 Å, 1 Zn at 2.08 Å (Cr–O–Zn 130°) and 1 K at 2.96 Å", "O5": "2 H at 0.98 and 0.99 Å (106° apart), 1 Zn at 2.09 Å and 1 K at 3.05 Å", "O8": "2 Cr at 1.77 Å (122° apart) and 1 K at 2.94 Å", "H1": "1 O at 0.98 Å, facing 1 O at 1.91 Å (O–H···O 161°)", "H2": "1 O at 0.99 Å, facing 1 O at 1.73 Å (O–H···O 178°)"}, "shortest_distances_of_other_pairs_Å": {"Cr–Cr": 3.09, "Zn–Cr": 3.37, "K–Cr": 3.67}, "lowest_mixture_of_other_formulas": [{"formula": "K2Cr2O7", "space_group": "C2/c", "share_of_atoms": 0.306, "formation_energy_eV_per_atom": -2.031, "structure_is_from": "the Materials Project"}, {"formula": "H2O", "space_group": "Cmc2_1", "share_of_atoms": 0.222, "formation_energy_eV_per_atom": -1.045, "structure_is_from": "the Materials Project"}, {"formula": "KCr3O8", "space_group": "C2/m", "share_of_atoms": 0.222, "formation_energy_eV_per_atom": -2.062, "structure_is_from": "the Materials Project"}, {"formula": "ZnCrO4", "space_group": "Cmcm", "share_of_atoms": 0.222, "formation_energy_eV_per_atom": -1.774, "structure_is_from": "the Materials Project"}, {"formula": "O2", "space_group": "C2/m", "share_of_atoms": 0.028, "formation_energy_eV_per_atom": -0.028, "structure_is_from": "the Materials Project"}], "energy_above_that_mixture_meV_per_atom": -3}, "measured": ["Measured at an unlisted temperature: a = 6.794 Å, b = 7.735 Å, c = 7.834 Å, α = 88.97°, β = 80.90° and γ = 64.57° (Fleck and Kolitsch, Zeitschrift für Kristallographie, 2003; COD 9011532). The relaxed volume is 1.1% smaller. In the measured cell, the relaxed fractional coordinates put every atom but H within 0.15 Å of its measured place, and every H within 0.25 Å. A measured place of H is often rough, above all where it was found with X-rays, which hardly see H and put it too near the atom that it is bonded to.", "Measured: volume 13.58 Å³/atom (diffraction)."], "notes_on_the_results": {"notes": ["DFT reaches this structure both by itself and after a learned potential has taken the relaxation's first steps. No distortion of lower symmetry was looked for, except any that an order of spins or orbitals brings, so the crystal may be unstable against one.", "Through its 6 O, Zn shares corners with 4 Cr. Through its 4 O, each Cr shares corners with 1 Zn and 1 Cr (Cr–O–Cr 122°). That count leaves out K.", "The formation energy is relative to bcc K, hcp Zn, antiferromagnetic bcc Cr, O₂ molecules and H₂ molecules.", "No moments survive from a start with parallel spins.", "The band gap is indirect, from the zone-boundary point k = (0.5, 0.5, 0.5) to the zone-boundary point k = (0, 0, 0.5). The least direct gap lies at the zone-boundary point k = (0, 0, 0.5). Here k is in the reciprocal axes of the conventional cell."]}, "run_times": {"relaxation_and_ground_state": ["The learned potential PET-OMat, first guess at the structure, which DFT may not use (27 atoms): 12 s on 4 vCPUs (Intel Xeon).", "r²SCAN single point, 3 runs (27 atoms): from 14 s (36 k-points, spin-polarised) to 19 s (120 k-points) on 16 vCPUs (AMD EPYC), summing to 49 s.", "r²SCAN relaxation, 2 runs (27 atoms): 17 s (36 k-points, 9 steps) and 17 s (3×3×3 k-mesh, 8 steps) on 16 vCPUs (AMD EPYC).", "r²SCAN single point with band energies, 2 runs (27 atoms, 36 k-points): 6 s (bands at 14 k-points) and 20 s (bands at 116 k-points) on 16 vCPUs (AMD EPYC).", "Together these used 30 vCPU-minutes."]}}